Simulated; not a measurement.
{"material": "amorphous Sn₁₀Te₉₀", "nominal_atomic_percent": {"Sn": 10.0, "Te": 90.0}, "how_its_cells_were_made": "A learned potential (a NEP) cooled 6 melts of about 100 atoms (starting temperature 1200 K) at 0.7 to 2.1 K/ps, under 0.3 GPa, and another, PET-MAD, annealed them. VASP, in r²SCAN+rVV10 without spin, then relaxed each glass's atoms and volume at 0 K. The melts were cooled under a load, which was chosen to bring six trial glasses near their measured densities. So fast a quench leaves more disorder than a real glass has, and the composition may really crystallise or unmix.", "remarks": ["Some of these results are doubtful; see the notes after them."], "cells": 5, "density": {"method": "The volume that VASP's r²SCAN+rVV10 gave after the learned potential's quench.", "known_error": "It was about 4% under the measured density in 32 chalcogenide glasses and films.", "g_per_cm3": 5.83}, "thermal_conductivity": {"method": "Calculated by the harmonic theory of Allen and Feldman, in r²SCAN+rVV10 without spin, by our plane-wave PAW DFT code. That relaxed each cell's atoms again at its volume, to 0.003 eV/Å, and found its force constants by perturbation theory, at 300 eV and Γ. They were interpolated to 4×4×4 wavevectors. The long-ranged forces of the Born charges are left out in every cell, where the filled and empty levels at that k-point, which may be a defect's, lie within 0.5 eV, and the levels there are smeared by 0.05 eV. A mode's diffusivity sums its couplings to the others by the heat flux, and we gave that sum's delta function a Gaussian's standard deviation of 0.25 to 0.26 meV, which is four spacings of the lower half of the modes. The modes have Bose–Einstein statistics, and the structure is frozen at every temperature. Anharmonicity, the long free paths of sound waves, any electrons' heat and a film's interfaces are left out.", "known_error": "It usually reads low, and it failed its check on changes. For about 35 chalcogenide glasses and films at room temperature, it gave a median of about 0.75 of the measured value, and 0.6 to 1.15 for eight in ten. Most bulk selenides read about 0.7, as did Ge₂Sb₂Te₅, the best-measured film, while one laboratory's films and two Te-rich glasses mostly read high. It followed the changes among bulk Ge–Ga–Se glasses, but among like tellurides it did worse than assuming none. Other temperatures are unchecked, and many such glasses soften or crystallise below 600 K.", "numerical_tests": "In tests on about ten chalcogenide cells, another k-point moved the value at 300 K by up to 4%, and the recommended 500 eV by about 1% at most. Leaving out the Born charges' forces lowered it by 2 to 6%. VASP's force constants, with our own sum, gave 7% more in one cell. Twice the atoms moved GeSe₂'s by −1 ± 3%.", "cautions": ["Some of these results are doubtful; see the notes after them."], "at_300_k_w_per_m_k": 0.149, "its_standard_error_over_the_cells": 0.005, "by_cell_at_300_k_w_per_m_k": {"1": 0.141, "2": 0.147, "3": 0.147, "4": 0.169, "5": 0.139}, "thermal_diffusivity_at_300_k_mm2_per_s": 0.132, "by_temperature_w_per_m_k": {"100 K": 0.141, "150 K": 0.145, "200 K": 0.147, "250 K": 0.148, "300 K": 0.149, "400 K": 0.149, "500 K": 0.149, "600 K": 0.149}, "notes_on_the_results": {"cautions": ["In cells 4 and 5, some interpolated modes away from Γ are imaginary, and are left out."]}}, "minimum_thermal_conductivity": {"method": "Cahill and Pohl's formula, for comparison, with the speeds of sound from Voigt's averages of VASP's r²SCAN+rVV10 elastic constants. For those a learned potential proposed how the ions follow a strain.", "known_error": "It reads high. For about 35 chalcogenides, the value at 300 K was a median 1.3 times the measured one, and 1.1 to 2.1 for eight in ten. Such cells' Young's moduli average about 14% under the measured ones, so the speeds are probably a little low.", "longitudinal_and_transverse_speeds_km_per_s": [2.16, 1.11], "at_300_k_w_per_m_k": 0.22, "at_high_temperature_w_per_m_k": 0.22}, "thermodynamics": {"method": "Our harmonic sums over the same r²SCAN+rVV10 modes of our DFT code, at constant volume.", "known_error": "They weren't checked against measurements. They leave out anharmonicity, expansion, the glass transition and the configurational entropy.", "heat_capacity_j_per_g_k": {"100 K": 0.17, "150 K": 0.184, "200 K": 0.189, "250 K": 0.192, "300 K": 0.193, "400 K": 0.195, "500 K": 0.196, "600 K": 0.196}, "vibrational_entropy_at_300_k_j_per_k_and_mole_of_atoms": 52.3, "zero_point_energy_mev_per_atom": 15.6}, "vibrations": {"method": "Our sums over the same harmonic r²SCAN+rVV10 modes and Allen–Feldman diffusivities of our DFT code, with the cells pooled. A participation ratio is 1 where all atoms share a mode's energy equally.", "known_error": "They weren't checked against measurements. In four cells of various glasses, VASP's wavenumbers agreed within about 5 cm⁻¹ (root mean square). So small a cell describes the lowest band poorly, and overstates a localised mode's participation ratio.", "columns": ["per cent of the modes", "their mean diffusivity in mm²/s", "per cent of the conductivity at 300 K", "their mean participation ratio at Γ"], "by_wavenumber_per_cm": {"0 to 20": [4.5, 0.445, 15.4, 0.48], "20 to 40": [14.4, 0.261, 29.1, 0.51], "40 to 60": [17.6, 0.179, 24.2, 0.5], "60 to 80": [16.3, 0.12, 14.9, 0.42], "80 to 100": [11.7, 0.071, 6.3, 0.28], "100 to 120": [9.6, 0.054, 3.9, 0.22], "120 to 140": [10.1, 0.046, 3.5, 0.23], "140 to 160": [9.9, 0.031, 2.3, 0.18], "160 to 180": [5.5, 0.01, 0.4, 0.07], "180 to 200": [0.4, 0.002, 0.0, 0.03]}}, "notes_on_the_results": {"remarks": ["1 of the 6 melts showed Bragg peaks at first, and ended amorphous only when cooled again, faster.", "1 of the 6 melts ended with crystallites or stacked layers, and is left out."]}, "run_times": ["r²SCAN+rVV10 relaxation, perturbation theory and Allen–Feldman sums in our DFT code, 5 runs (100 atoms): 3,168 to 3,910 s each on 16 vCPUs (AMD EPYC)."]}